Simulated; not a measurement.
{"formula": "Ho3Al5O12", "space_group": "Ia-3d", "property": "refractive index and optical absorption", "method": {"name": "r²SCAN by independent particles, moved to HSE06's gap, without excitons, local fields, phonons or spin–orbit coupling", "program": "our DFT code", "known_error": "We have no test with 4f electrons held in the core, and in our tests on 54 other crystals with direct gaps over 1.2 eV, it missed the refractive index measured below the gap by 3% on average."}, "notes": ["The 4f electrons of Ho are held in the core, so every transition from or to them is missing, and the real crystal can absorb light below these onsets.", "The onsets share the error of HSE06's gap. In our tests on 19 crystals other than halides to which it gave over 6 eV, HSE06 missed the measured gap, mostly an edge of absorption, by 0.65 eV on average, and was usually too narrow.", "The remaining notes are on the crystal's structure and ground state.", "Ho is calculated as trivalent, with its 4f electrons held in the core, so their moment and levels are left out. Its PAW file is pslibrary's, regenerated with an added f projector that was set by agreement with VASP.", "The gap in r²SCAN is usually too narrow, but the 4f levels that are left out, above all Pr's and Tb's, can really lie inside a wide gap, and make the real one narrower still."], "values": {"refractive_index_at_long_wavelengths": 1.79, "electronic_permittivity": 3.21, "refractive_index_at_589_nm": 1.81, "abbe_number": 66, "onset_of_direct_absorption_at_1_per_μm_eV": 6.93, "onset_above_band_gap_eV": 0.58, "onset_of_direct_absorption_at_10_per_μm_eV": 7.53, "direct_absorption_at_589_nm_per_μm": 0, "efficiency_of_an_ideal_solar_cell_0.5_μm_thick_by_direct_absorption_percent": 0.0}, "measured": ["Measured: refractive index 1.863 (garnet, single crystal, at 589 nm)."], "structure": {"cell": {"a": 11.963}, "sites": [["Ho", "24c", 0.125, 0, 0.25], ["Al", "16a", 0, 0, 0], ["Al", "24d", 0.375, 0, 0.25], ["O", "96h", 0.0304, 0.0513, 0.6491]], "relaxed_in": "r²SCAN", "starting_structure": "a calculated one from the Materials Project"}, "ground_state": {"method": "r²SCAN", "program": "our DFT code", "energy_above_hull_meV_per_atom": 0, "magnetic_order_without_4f_moments": "none"}, "notes_on_the_results": {"notes": ["Every transition is moved up by 1.13 eV, which makes the least direct gap 6.35 eV, as in HSE06. That is also its band gap.", "The transition across r²SCAN's least direct gap, at Γ, is forbidden or nearly so: its Kane energy 2|p|²/m is under 0.01 eV. The first transition at that point whose mean Kane energy is 1 eV or more lies 0.62 eV higher.", "Direct absorption that is under 1 per μm, but can still matter in a thick piece, begins at the least direct gap of 6.35 eV.", "Up to 13 eV, the mean ε₂, smoothed by 0.1 eV, has a peak of 6.3 at 10.7 eV."]}, "run_times": {"this_property": ["Our DFT code, HSE06 single point with band energies (80 atoms, 2×2×2 k-mesh, bands at 1 k-point): 4.4 min on 32 vCPUs (Intel Xeon).", "Our DFT code, r²SCAN single point with independent-particle optics (80 atoms, 3×3×3 k-mesh, 501 bands, k·p interpolation between the k-points): 2.0 min on 16 vCPUs (Intel Xeon).", "Our DFT code, r²SCAN single point with independent-particle optics (80 atoms, 3×3×3 k-mesh, 1 k-point for the optics, 193 empty bands): 28 s on 16 vCPUs (Intel Xeon).", "Together these used 3.0 vCPU-hours."]}}